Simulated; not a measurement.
{"formula": "Cs4CdSb2Cl12", "space_group": "R-3m", "property": "phonon spectrum", "method": {"name": "harmonic phonons by finite displacements in r²SCAN+rVV10", "program": "The DFT code for the forces and phonopy 4.13 for the interpolation, with our own scripts for the force constants and sums", "known_error": "In our tests of r²SCAN on insulators without moments, the highest optical frequency at Γ, without any longitudinal shift, was typically 1.3% from the measured one (91 crystals) and the entropy at 298 K 1.2% (62), with nine in ten within about 6 and 4%, but one soft polar mode was 30% too low."}, "notes": ["The force constants are from frozen waves at 4 distinct wavevectors, on a superlattice that is at least 15 Å across.", "The LO–TO splitting is from Born charges and ε∞ found by perturbation theory with r²SCAN.", "The sums over the modes are given whether or not the crystal survives to each temperature, and leave out anharmonicity and thermal expansion.", "An instability between the calculated wavevectors could be missed, as could a weak one to a uniform strain.", "The Debye temperature is that of a Debye spectrum with the same mean frequency, and can lie far from the usual one, which rests on the sound waves.", "The dispersion's lines are in the reciprocal axes of the conventional cell, and run from Γ up to the wave that doubles the primitive cell. A point with * is interpolated, which is least sure for the lowest branches, and can make a real mode imaginary. At ζ = 0 the longitudinal modes have their shift for that direction.", "Wavevectors q are in the reciprocal axes of the conventional cell.", "The values leave out spin–orbit coupling.", "The remaining notes are on the crystal's structure and ground state.", "The gap of a halide in r²SCAN+rVV10 is typically 25 to 35% too narrow, by our tests."], "structure": {"cell": {"a": 7.505, "c": 36.646}, "sites": [["Cs", "6c", 0, 0, 0.1237], ["Cs", "6c", 0, 0, 0.3744], ["Cd", "3a", 0, 0, 0], ["Sb", "6c", 0, 0, 0.2446], ["Cl", "18h", 0.1601, 0.8399, 0.2071], ["Cl", "18h", 0.1621, 0.8379, 0.9586]], "relaxed_in": "r²SCAN+rVV10", "starting_structure": "a calculated one from the Open Quantum Materials Database"}, "values": {"has_imaginary_modes": false, "highest_frequency_cm-1": 304, "optical_frequencies_at_gamma_cm-1": [26, 30, 30, 39, 39, 40, 40, 41, 44, 46, 46, 50, 54, 54, 60, 60, 60, 62, 64, 64, 69, 78, 82, 85, 85, 88, 88, 98, 98, 105, 108, 108, 108, 111, 111, 121, 125, 125, 128, 128, 140, 144, 160, 160, 212, 212, 220, 253, 253, 266, 266, 276, 297, 304], "frequencies_at_zone_boundary_cm-1": {"q = (0, 0, 3/2)": [18, 18, 27, 27, 31, 32, 38, 38, 41, 43, 43, 47, 47, 47, 50, 50, 50, 53, 53, 56, 56, 64, 64, 76, 76, 79, 86, 86, 91, 91, 95, 95, 109, 109, 110, 115, 115, 120, 122, 122, 123, 128, 128, 142, 143, 163, 163, 208, 208, 258, 258, 263, 263, 270, 276, 301, 304], "q = (1/2, 0, 1/2)": [29, 30, 34, 34, 39, 39, 40, 42, 43, 47, 47, 48, 52, 52, 53, 55, 58, 60, 60, 63, 64, 70, 71, 76, 79, 80, 82, 84, 86, 87, 92, 94, 96, 103, 109, 112, 115, 117, 121, 122, 126, 127, 133, 133, 143, 164, 189, 208, 210, 224, 258, 263, 263, 271, 286, 292, 297], "q = (0, 1/2, 1)": [30, 32, 36, 36, 36, 39, 41, 41, 43, 43, 45, 46, 50, 50, 56, 58, 58, 61, 62, 64, 65, 66, 73, 75, 77, 78, 79, 86, 86, 87, 91, 95, 96, 104, 109, 111, 117, 117, 119, 125, 126, 128, 132, 137, 142, 161, 174, 212, 216, 221, 254, 266, 266, 271, 283, 294, 298]}, "dispersion_cm-1": {"(ζ, 0, 0)": {"ζ = 0": [0, 0, 0, 26, 30, 30, 39, 39, 40, 40, 41, 44, 46, 46, 50, 54, 58, 60, 60, 60, 62, 64, 66, 69, 78, 82, 85, 86, 88, 88, 98, 105, 108, 109, 109, 109, 111, 113, 121, 125, 125, 128, 128, 140, 144, 160, 160, 212, 220, 248, 253, 253, 266, 276, 286, 297, 304], "ζ = 3/4*": [22, 22, 29, 31, 36, 38, 41, 41, 43, 44, 44, 47, 48, 48, 50, 53, 54, 57, 58, 59, 61, 64, 70, 76, 77, 79, 84, 84, 90, 92, 96, 99, 103, 104, 106, 110, 115, 117, 120, 121, 125, 128, 130, 139, 142, 160, 189, 212, 213, 225, 253, 257, 267, 274, 284, 298, 300], "ζ = 3/2": [30, 32, 36, 36, 36, 39, 41, 41, 43, 43, 45, 46, 50, 50, 56, 58, 58, 61, 62, 64, 65, 66, 73, 75, 77, 78, 79, 86, 86, 87, 91, 95, 96, 104, 109, 111, 117, 117, 119, 125, 126, 128, 132, 137, 142, 161, 174, 212, 216, 221, 254, 266, 266, 271, 283, 294, 298]}, "(ζ, ζ, 0)": {"ζ = 0": [0, 0, 0, 26, 30, 30, 39, 39, 40, 40, 41, 44, 46, 46, 50, 54, 58, 60, 60, 60, 62, 64, 66, 69, 78, 82, 85, 86, 88, 88, 98, 105, 108, 109, 109, 109, 111, 113, 121, 125, 125, 128, 128, 140, 144, 160, 160, 212, 220, 248, 253, 253, 266, 276, 286, 297, 304], "ζ = 1/3*": [33, 35, 35, 36, 39, 39, 41, 42, 44, 46, 46, 49, 50, 53, 54, 55, 58, 59, 60, 64, 66, 71, 72, 74, 76, 78, 81, 83, 85, 88, 92, 98, 101, 104, 105, 108, 112, 120, 122, 123, 125, 129, 132, 138, 138, 172, 174, 212, 215, 219, 255, 260, 267, 271, 287, 293, 294], "ζ = 1/2": [30, 32, 36, 36, 36, 39, 41, 41, 43, 43, 45, 46, 50, 50, 56, 58, 58, 61, 62, 64, 65, 66, 73, 75, 77, 78, 79, 86, 86, 87, 91, 95, 96, 104, 109, 111, 117, 117, 119, 125, 126, 128, 132, 137, 142, 161, 174, 212, 216, 221, 254, 266, 266, 271, 283, 294, 298]}, "(0, 0, ζ)": {"ζ = 0": [0, 0, 0, 26, 30, 30, 39, 39, 40, 40, 41, 44, 46, 46, 50, 54, 54, 60, 60, 60, 64, 64, 68, 69, 78, 82, 85, 85, 88, 88, 98, 98, 106, 109, 109, 111, 111, 121, 122, 125, 125, 128, 128, 140, 145, 160, 160, 212, 212, 253, 253, 266, 266, 271, 276, 302, 304], "ζ = 3/4*": [11, 11, 21, 29, 30, 30, 37, 37, 41, 42, 42, 44, 46, 46, 50, 54, 54, 56, 57, 57, 63, 64, 64, 73, 77, 81, 86, 86, 89, 89, 97, 97, 108, 108, 108, 113, 113, 120, 122, 124, 124, 128, 128, 141, 144, 162, 162, 210, 210, 255, 255, 265, 265, 270, 276, 301, 304], "ζ = 3/2": [18, 18, 27, 27, 31, 32, 38, 38, 41, 43, 43, 47, 47, 47, 50, 50, 50, 53, 53, 56, 56, 64, 64, 76, 76, 79, 86, 86, 91, 91, 95, 95, 109, 109, 110, 115, 115, 120, 122, 122, 123, 128, 128, 142, 143, 163, 163, 208, 208, 258, 258, 263, 263, 270, 276, 301, 304]}}, "density_of_states": {"bin_width_cm-1": 20, "percent_of_modes": [1, 11, 21, 13, 12, 10, 9, 2, 3, 1, 4, 1, 2, 5, 5, 1]}, "mean_frequency_cm-1": 111, "mean_frequency_by_element_cm-1": {"Cs": 46, "Cd": 112, "Sb": 125, "Cl": 131}, "debye_temperature_of_the_mean_frequency_K": 214, "widest_gap_cm-1": 16, "branch_groups": [{"branches": 45, "range_cm-1": [0, 145], "kinetic_energy_percent": {"Cl": 58, "Cs": 27}}, {"branches": 2, "range_cm-1": [160, 192], "kinetic_energy_percent": {"Cl": 81, "Sb": 18}}, {"branches": 10, "range_cm-1": [208, 304], "kinetic_energy_percent": {"Cl": 84, "Sb": 13}}], "zero_point_energy_meV_per_atom": 20.7, "vibrational_free_energy_meV_per_atom": {"50 K": 19, "100 K": 10, "200 K": -21, "298 K": -64, "600 K": -239, "1000 K": -531}, "vibrational_entropy_J_per_K_mol_atoms": {"50 K": 10.3, "100 K": 22.0, "200 K": 37.0, "298 K": 46.5, "600 K": 63.6, "1000 K": 76.3}, "isochoric_heat_capacity_J_per_K_mol_atoms": {"50 K": 13.7, "100 K": 19.7, "200 K": 23.2, "298 K": 24.1, "600 K": 24.7, "1000 K": 24.9}, "isochoric_specific_heat_at_298_K_J_per_g_K": 0.349, "mean_on_site_force_constant_N_per_m": {"Cs": 19, "Cd": 102, "Sb": 159, "Cl": 49}, "rms_displacement_along_one_axis_at_298_K_Å": {"Cs": 0.184, "Cd": 0.125, "Sb": 0.13, "Cl": 0.193}, "rms_displacement_along_one_axis_at_0_K_Å": {"Cs": 0.055, "Cd": 0.043, "Sb": 0.042, "Cl": 0.073}, "rms_displacement_by_axis_at_298_K_Å": {"Cs": {"c": 0.182, "perpendicular to c": 0.185}, "Cd": {"c": 0.115, "perpendicular to c": 0.129}, "Sb": {"c": 0.124, "perpendicular to c": 0.132}, "Cl": {"c": 0.188, "perpendicular to c": 0.196}}}, "ground_state": {"method": "r²SCAN+rVV10", "program": "dft", "energy_above_hull_meV_per_atom": 0, "magnetic_order": "none"}, "notes_on_the_results": {"notes": ["The optical frequencies at Γ are without the shift of the longitudinal modes, which takes none above the highest.", "The zone's boundary is listed only where a wave doubles the cell. The softest mode there has 43% of its kinetic energy on Cs, 29% on Cl, 17% on Sb and 10% on Cd, and moves the atoms mostly perpendicular to c."]}, "run_times": {"this_property": ["r²SCAN+rVV10 single point (19 atoms, 32 k-points): 19 s on 4 vCPUs (AMD EPYC).", "r²SCAN+rVV10 single point, 61 runs: from 11 s (19 atoms, 32 k-points) to 31 s (38 atoms, 16 k-points) on 16 vCPUs (AMD EPYC), summing to 21 min.", "r²SCAN DFPT permittivity and Born charges with their ground state (19 atoms, 32 k-points, further k-points of its own for the field's response): 38 s on 16 vCPUs (AMD EPYC).", "phonopy, phonon spectrum and thermal properties from given force constants (19 atoms): 10 s on 4 vCPUs (Intel Xeon).", "phonopy, phonon density of states from given force constants (19 atoms): 3 s on 4 vCPUs (Intel Xeon).", "phonopy, phonon dispersion from given force constants (19 atoms): 2 s on 4 vCPUs (Intel Xeon).", "Together these used 5.8 vCPU-hours."]}}